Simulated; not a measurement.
{"formula": "GaNbO4", "space_group": "C2/m", "property": "point defect", "of": {"defect": "Mg on Ga's site"}, "method": {"name": "HSE06 supercell at one k-point, with the atoms held where r²SCAN left them after a search in PBEsol, and corrected for its size", "program": "VASP 6.6.1, with our DFT code for the band gap and the permittivities, and pydefect 0.10.1 for the correction", "known_error": "Only two deep acceptors' levels were checked, which were 0.06 and 0.13 eV deeper than measured; it binds localised holes less deeply than our study in r²SCAN, by up to 2 eV in the widest gaps."}, "notes": ["Charges from +3 to −1 were calculated, in a supercell of 72 atoms whose images lie 9.5 Å apart. There, at one mean-value k-point, away from Γ, VASP relaxed 13 defect structures with PBEsol, and then, with r²SCAN, the best at each charge that the defect held. A relaxation stops, often at its first step in the second functional, once it is predicted to gain under 4 meV more in the first or 8 meV in the second, and that gain is counted. One that runs out of steps may have up to 50 meV left. The size correction (after Kumagai and Oba) uses a static permittivity of 11.7 to 18.9 by axis.", "Only the nearest neighbours are listed, so longer bonds may be left out.", "In such a compound of Nb, HSE06's gap may be too wide as well as too narrow, and the levels' depths err with it.", "The remaining notes are on the crystal's structure and ground state.", "In a wide-gap oxide of Ti, V, Nb, Ta, Mo or W, the gap in r²SCAN is typically 0 to 15% below the measured edge of absorption, by our tests."], "caution": "Some of these results are doubtful; see the notes after them.", "values": {"host_band_gap_eV": 5.12, "stable_charges": null, "transition_levels": [{"charges": "+2/-1", "above_valence_band_eV": null, "below_conduction_band_eV": null}]}, "structure": {"cell": {"a": 12.491, "b": 3.795, "c": 6.622, "beta": 107.9}, "sites": [["Ga", "4i", 0.1976, 0, 0.316], ["Nb", "4i", 0.1035, 0, 0.7323], ["O", "4i", 0.0543, 0, 0.3649], ["O", "4i", 0.1379, 0, 0.0162], ["O", "4i", 0.259, 0, 0.6454], ["O", "4i", 0.3621, 0, 0.2979]], "relaxed_in": "r²SCAN", "starting_structure": "a measured one from the Crystallography Open Database"}, "ground_state": {"method": "r²SCAN", "program": "our DFT code", "energy_above_hull_meV_per_atom": 0, "magnetic_order": "none"}, "notes_on_the_results": {"notes": ["VASP then ran HSE06 on four of the defect's structures and on the perfect cell, with the atoms held. Those are the states that were stable in r²SCAN or might become so, and the hybrid hasn't tested any other charge. The valence-band top is the perfect cell's highest level, moved by r²SCAN's step from its k-point to the true top, and the gap of 5.1 eV is HSE06's by our DFT code.", "The study in r²SCAN has these doubts. The closed shell at a charge of +1 came out unstable beside a stable open one, from whose structure it wasn't started. So a lower form or spin of it may have been missed, and its energy and levels aren't settled. By this method a hole also traps itself in the perfect crystal, by 0.57 eV, so no more than the rest of its depth binds it to the defect. The hybrid ran only on its structures, so a level beside a charge of +1 isn't settled here either.", "As the Fermi level rises through the gap, the defect's charge seems to go from +2 to −1. (+2/−1) isn't settled, and came out 0.89 eV above the valence-band top and 4.23 eV below the conduction-band bottom. It takes more than one electron at once (negative U), and there the charge +1 lies 0.26 eV higher and 0 lies 0.14 eV higher.", "Counting from the valence-band top, the study from r²SCAN's energies, in the same gap, has (+2/0) unsettled at 0.80 eV; (0/−1) at 0.87 eV. That study's energy at a charge of 0 isn't plain r²SCAN's, whose self-interaction tends to spread a carrier. The trapped hole's energy is taken from its orbital, as calculated in the same structure without that carrier. Not all of that study's levels are settled.", "At a charge of −1, it has 6 O at 1.94 to 2.14 Å, where Ga had 6 O at 1.89 to 2.10 Å. At a charge of +2, with one unpaired electron and 93% of the atoms' spin on two O, it has 6 O at 1.95 to 2.09 Å, where Ga had 6 O at 1.89 to 2.10 Å, and lies 0.3 Å off the site, and 2 O atoms have moved 0.7 to 0.9 Å off their sites.", "At a charge of +2, HSE06 leaves a force of 2.2 eV/Å, net of any in the perfect cell, on an atom, so that state might gain up to some tenths of an eV by relaxing. With self-interaction taken out, the study in r²SCAN traps a hole 0.87 eV from the valence-band top, at a charge of 0. Methods can differ by half an eV or more on such a carrier, even on one structure.", "The remaining notes are on the crystal's structure and ground state.", "The crystal's relaxation began in space group C2 with 12 atoms in the primitive cell, and ended within 0.03 Å of the higher symmetry of space group C2/m."]}, "run_times": {"this_property": ["Our DFT code, r²SCAN single point (12 atoms, 72 k-points): 6 s on 4 vCPUs (AMD EPYC).", "Our DFT code, HSE06 single point with band energies (12 atoms, 36 k-points, bands at 6 k-points): 44 s on 16 vCPUs (AMD EPYC).", "Our DFT code, r²SCAN single point with band energies (12 atoms, 135 k-points, bands at 4 k-points): 9 s on 4 vCPUs (AMD EPYC).", "Our DFT code, r²SCAN DFPT Γ-point phonons, permittivity and Born charges with their ground state (12 atoms, 72 k-points, further k-points of its own for the field's response): 23 s on 16 vCPUs (AMD EPYC).", "pydefect, finite-size charge corrections, 24 runs: 1 to 3 s each on 4 vCPUs (AMD EPYC), summing to 61 s.", "Its runs, timed or not, include those on the perfect crystal, and the semilocal search for the defect's structures."]}}